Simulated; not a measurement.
{"property": "formation energy and charge levels of a defect in a 2D semiconductor or insulator", "host": "monolayer WSe₂ (2H)", "formula": "WSe2", "defect": "an adatom of Al", "symbol": "Al_ad", "series": ["Adatoms on monolayer WSe₂, with what is put in changing", "Monolayers with Al as an adatom, with the host changing", "Al_ad in monolayer WSe₂, with the biaxial strain changing"], "method": "Plane-wave PAW DFT in our DFT code, on a free-standing monolayer that repeats only in its plane, with no symmetry and no vibrations. r²SCAN+rVV10 made 87 rough relaxations in a cell of 48 sites at one k-point, from different sites, remade bonds, random moves and net spins, and from the lowest neutral shapes among 120 relaxations in the learned potential PET-MAD and in another. r²SCAN+rVV10 relaxed the lowest few at each charge in the main cell of 108 sites at Γ, and HSE06, which has no dispersion here, relaxed the lowest few of those, and each charge's shape at the next. r²SCAN+rVV10 also tried HSE06's lowest. rev-vdW-DF2 relaxed only r²SCAN+rVV10's lowest, or failing that HSE06's. Each of these three functionals has its own lattice, which is held. Forces were brought under 0.025 eV/Å. The charges from −2 to +2 were tried. The screened hybrid is a single point on HSE06's structure. It is r²SCAN with a share of exact exchange that follows the sheet's calculated screening, from 6% at short range to 100% at long range. Spin–orbit coupling is only in the values that name it, which are single points with any moment along the normal. Each listed charge's lowest state in the main cell was tested by our DFT code's search for lower electronic states. A charged cell is corrected to a lone defect by our own form of the dielectric-slab correction (after Komsa and others, Phys. Rev. X 4, 031044), with r²SCAN+rVV10's static polarisabilities and the far atoms' potentials.", "lab_check_and_known_error": "This kind missed its lab check for levels, sites and ionisation energies, and passed it for the type of doping. The levels were measured by tunnelling in Mo and W dichalcogenides on substrates, while these sheets are free, and are themselves uncertain by 0.1 to 0.35 eV. With spin–orbit shifts added, HSE06's one-electron levels missed 21 measured depths by 0.30 eV on average (14% of the gap, against a mark of 10%), mostly by being shallower, and ordered 87% of clearly different pairs rightly. Its charge transition levels missed 12 by 0.29 eV (15%), the screened hybrid's by 0.27 (14%), and both ordered only 55% rightly. HSE06 had the measured type of doping in 24 of 26 cases, and the site, shape or spin in 10 of 14, some of them measured on thicker crystals, and two hosts' ionisation energies missed by 3% on average. Before doubtful measurements were set aside those were 25 of 29, 10 of 15 and, for three hosts, 6%. No formation energy was checked against a measurement. In r²SCAN+rVV10, and mostly in Mo and W dichalcogenides, a cell about twice as large moved formation energies and levels by 0.02 eV on average (under 1% of the mean energy or gap), though a shallow carrier's can move by 0.2. In that functional VASP repeated 49 formation energies to 0.02 eV on average (0.7% of their mean size), and 99 levels to under 0.01 eV (0.3% of the gap). In 59 cases from across this kind, a search with three times the starts found an HSE06 state that was over 0.1 eV lower (4% of a typical gap) at 10 of 195 charges, by up to 0.85 eV, though at none in a Mo or W dichalcogenide.", "definitions": "A defect counts as named while its guests stay near their sites and no other atom leaves its own by most of a bond. Other defects of the same atoms, such as swaps, weren't searched in full. Charge transition levels are thermodynamic, between the lowest shapes and spins found at each charge, and include the weakly screened energy of charging a sheet in vacuum. Of the band gaps, only the screened hybrid's and G₀W₀'s have that energy too, so a level just beyond another method's edge (a negative depth) can be inside a free sheet's gap. The screened hybrid's depths can be a few tenths of an eV too large, as its gap is mostly wider than G₀W₀'s and lacks spin–orbit coupling. A substrate or a dielectric would narrow the gap, and make donors and acceptors shallower. A carrier spreads over the cell if its mean weight on the outer half of the atoms is over 60% of that on all. A charge that is only such a carrier isn't counted, and a method that doesn't hold a charge has no value for its levels. A defect that is positive at mid-gap acts as a donor, and one that is negative as an acceptor, while a neutral one may still be a deep trap. There two charges are given where a level lies within 0.1 eV, and a neutral defect's spread carrier counts as given up. The screening length is 2π times the in-plane polarisability. One-electron levels are Kohn–Sham eigenvalues above that method's valence band, aligned by the far atoms with no charge correction. They're among the ten bands on either side of the last filled one, less those that spread over the cell. Without spin or spin–orbit coupling each holds two electrons. HSE06's solid reservoirs have r²SCAN+rVV10's cells, which are scaled to its own minimum unless they hold layers, chains or molecules. In a limit that is rich in one of the host's elements, the monolayer sets the other's, and no further compound is considered. A method in which the monolayer is unstable against its elements has no such limits. Heights count from the bent sheet, and nearest atoms are in Å from the defect's middle, with z along the normal. Moments are Hirshfeld's. A small v is a vacancy.", "notes": ["At the charge +2, r²SCAN+rVV10 didn't hold a further hole at the defect.", "At the charge -2, r²SCAN+rVV10 didn't hold a further electron at the defect.", "In the screened hybrid the charge -1 is stable over less than 0.15 eV, which is within the method's error."], "host_values": {"lattice_constants_Å": {"HSE06": [3.287], "r²SCAN+rVV10": [3.299], "rev-vdW-DF2": [3.304]}, "bonds_in_HSE06_Å": {"W–Se": [2.52]}, "band_gap_eV": {"HSE06": 2.08, "screened hybrid": 2.58, "r²SCAN+rVV10": 1.7, "rev-vdW-DF2": 1.6, "r²SCAN+rVV10 with spin–orbit coupling": 1.41, "G₀W₀ from r²SCAN, on HSE06's structure": 2.35}, "valence_band_from_the_vacuum_eV": {"HSE06": -5.47, "screened hybrid": -5.77, "r²SCAN+rVV10": -5.34, "rev-vdW-DF2": -5.31, "r²SCAN+rVV10 with spin–orbit coupling": -5.09}, "static_screening_length_in_r²SCAN+rVV10_Å": 44.1, "formation_energy_eV_per_formula_unit": {"HSE06": -1.94, "r²SCAN+rVV10": -1.62, "rev-vdW-DF2": -1.48}}, "formation_energy_when_neutral_eV": {"from fcc Al": {"HSE06": 2.71, "r²SCAN+rVV10": 2.72, "rev-vdW-DF2": 2.25}}, "energy_released_as_the_free_neutral_atom_joins_the_sheet_eV": {"HSE06": 0.72, "r²SCAN+rVV10": 1.02, "rev-vdW-DF2": 1.1}, "charge_with_the_Fermi_level_at_mid_gap": {"HSE06": "+1", "screened hybrid": "+1", "r²SCAN+rVV10": "+1", "rev-vdW-DF2": "+1"}, "charges_stable_within_the_gap": {"HSE06": [1, 0], "screened hybrid": [1, 0, -1]}, "charge_transition_levels": [{"transition": "(+1/0)", "from_the_vacuum_eV": {"HSE06": -3.92, "screened hybrid": -4.01, "r²SCAN+rVV10": -4.08, "rev-vdW-DF2": -4.22, "r²SCAN+rVV10 with spin–orbit coupling": -4.1}, "above_the_valence_band_eV": {"HSE06": 1.55, "screened hybrid": 1.76, "r²SCAN+rVV10": 1.27, "rev-vdW-DF2": 1.09, "r²SCAN+rVV10 with spin–orbit coupling": 0.99}, "below_the_conduction_band_eV": {"HSE06": 0.52, "screened hybrid": 0.82, "r²SCAN+rVV10": 0.43, "rev-vdW-DF2": 0.51, "r²SCAN+rVV10 with spin–orbit coupling": 0.42}}, {"transition": "(0/-1)", "from_the_vacuum_eV": {"HSE06": -3.26, "screened hybrid": -3.33, "r²SCAN+rVV10": -3.38, "rev-vdW-DF2": -3.51, "r²SCAN+rVV10 with spin–orbit coupling": -3.39}, "above_the_valence_band_eV": {"HSE06": 2.21, "screened hybrid": 2.44, "r²SCAN+rVV10": 1.96, "rev-vdW-DF2": 1.8, "r²SCAN+rVV10 with spin–orbit coupling": 1.7}, "below_the_conduction_band_eV": {"HSE06": -0.14, "screened hybrid": 0.14, "r²SCAN+rVV10": -0.26, "rev-vdW-DF2": -0.2, "r²SCAN+rVV10 with spin–orbit coupling": -0.29}}], "agreement_of_the_methods": "HSE06, r²SCAN+rVV10 and rev-vdW-DF2 agree on the sign of the formation energy from the elements, and span 0.47 eV, or 17% of the largest. HSE06, screened hybrid, r²SCAN+rVV10 and rev-vdW-DF2 agree on its charge at mid-gap. From the vacuum, the 4 functionals' (+1/0) levels span 0.30 eV, or 14% of HSE06's gap. From the vacuum, the 4 functionals' (0/-1) levels span 0.25 eV, or 12% of HSE06's gap.", "states": [{"charge": 1, "method": "HSE06", "net_spin_μB": 0, "structure": "One Al lies 1.96 Å beyond the sheet's outer plane of atoms, in line with a site of W along the normal, with 3 Se at 2.76 Å.", "Bader_charges_e": ["Al +0.88"], "one_electron_levels_in_the_gap_eV": {"HSE06": ["2.05 (×2): empty, 46% on W, 43% on Se, 11% on Al"], "r²SCAN+rVV10 with spin–orbit coupling": ["1.32 (×2): empty", "1.41 (×2): empty"]}, "charge_correction_eV": 0.83, "nearest_atoms": ["Al 0.00 0.00 3.65", "Se 1.69 -0.98 1.70", "Se -1.69 -0.98 1.70", "Se 0.00 1.95 1.70", "W 0.00 0.00 0.07"]}, {"charge": 0, "method": "HSE06", "net_spin_μB": 1, "structure": "One Al lies 2.04 Å beyond the sheet's outer plane of atoms, bridging two atoms, with 2 Se at 2.69 Å.", "largest_moments_μB": ["Al 0.21", "W 0.08", "W 0.07", "W 0.07", "W 0.06", "W 0.06"], "Bader_charges_e": ["Al +0.69"], "one_electron_levels_in_the_gap_eV": {"HSE06": ["1.70: up, filled, 41% on W, 37% on Se, 21% on Al"], "r²SCAN+rVV10 with spin–orbit coupling": ["1.25: filled"]}, "nearest_atoms": ["Al 0.00 0.00 3.73", "Se 1.67 -0.56 1.69", "Se -1.67 -0.56 1.69", "Se 0.00 2.33 1.71", "W 0.00 0.43 0.05"], "next_states_found": [{"higher_by_eV": {"HSE06": 0.01}, "net_spin_μB": 1, "structure": "One Al lies 1.96 Å beyond the sheet's outer plane of atoms, in line with a site of W along the normal, with 3 Se at 2.60 and 2.83 (×2) Å."}]}, {"charge": -1, "method": "HSE06", "net_spin_μB": 0, "structure": "One Al lies 1.85 Å beyond the sheet's outer plane of atoms, in line with a site of W along the normal, with 3 Se at 2.63 (×2) and 2.82 Å. Of the host's atoms, these have drawn together: W–W from 3.29 to 2.85 Å.", "Bader_charges_e": ["Al +0.82"], "one_electron_levels_in_the_gap_eV": {"HSE06": ["0.13: filled, 68% on W, 31% on Se", "1.43: filled, 56% on W, 40% on Se"], "r²SCAN+rVV10 with spin–orbit coupling": ["1.09 (×2): filled"]}, "charge_correction_eV": 0.74, "nearest_atoms": ["Al 0.00 0.00 3.54", "Se -1.71 -0.77 1.70", "Se 1.71 -0.77 1.69", "Se 0.00 2.15 1.71", "W 0.00 0.22 0.07"], "next_states_found": [{"higher_by_eV": {"HSE06": 0.09}, "net_spin_μB": 2, "structure": "One Al lies 1.98 Å beyond the sheet's outer plane of atoms, bridging two atoms, with 2 Se at 2.65 Å."}]}], "run_times": ["r²SCAN+rVV10 single point in our DFT code (48 atoms): 18 s on 4 vCPUs (AMD EPYC).", "r²SCAN+rVV10 rough relaxations of the search, up to eight in turn, in our DFT code, 17 runs (49 atoms): 33 to 10,535 s each on 4 vCPUs (AMD EPYC, Intel Xeon).", "relaxations with a learned potential, and not DFT (49 atoms): 10 s on one shared H100.", "relaxations with the learned potential PET-MAD, and not DFT (49 atoms): 49 s on 16 vCPUs (Intel Xeon).", "r²SCAN+rVV10 single point in our DFT code, 5 runs (108 to 109 atoms): 36 to 68 s each on 16 vCPUs (AMD EPYC).", "r²SCAN+rVV10 relaxation in our DFT code, 11 runs (109 atoms): 43 to 577 s each on 16 vCPUs (AMD EPYC, Intel Xeon).", "HSE06 single point in our DFT code (108 atoms): 14 s on one H200.", "HSE06 relaxation in our DFT code, 8 runs (109 atoms): 14 to 30 s each on one H200.", "HSE06 search for a lower electronic state in our DFT code, 3 runs (109 atoms): 43 to 70 s each on one H200.", "r²SCAN+rVV10 search for a lower electronic state in our DFT code, 3 runs (109 atoms): 217 to 330 s each on 16 vCPUs (AMD EPYC).", "screened hybrid single point in our DFT code (108 atoms): 24 s on one H100.", "screened hybrid single point with a search for a lower electronic state in our DFT code, 3 runs (109 atoms): 39 to 115 s each on one H200.", "rev-vdW-DF2 single point in our DFT code (108 atoms): 27 s on 16 vCPUs (AMD EPYC).", "rev-vdW-DF2 relaxation with a search for a lower electronic state in our DFT code, 3 runs (109 atoms): 83 to 175 s each on 16 vCPUs (AMD EPYC).", "r²SCAN+rVV10 spin–orbit single point in our DFT code (108 atoms): 14 s on one H100.", "r²SCAN+rVV10 spin–orbit single point with a search for a lower electronic state in our DFT code, 3 runs (109 atoms): 19 to 43 s each on one H200.", "HSE06 search for a lower electronic state in our DFT code, 2 runs (109 atoms): 46 to 56 s each on one H100."]}